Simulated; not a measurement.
{"formula": "Ca2SbO2Se2", "space_group": "C2/m", "property": "orbital make-up of the electronic states", "method": {"name": "r²SCAN, with Löwdin's projections of the states", "program": "our DFT code", "known_error": "In our tests on 61 crystals, our DFT code and VASP agreed within 0.05 eV on a centre and 1 point on a share nine times in ten, but another choice of orbitals often changes a share by 10 to 60% of itself, and typically moves a centre by 0.1 eV, or by 0.3 for an early metal's d and 0.7 for a metal's p."}, "notes": ["Our DFT code projects the states on free atoms' orbitals, made orthogonal by Löwdin's method, and our own script averages over energy, so counts and shares are approximate.", "A shell's centre is the mean energy of the middle 80% of its filled states, over all its element's atoms, and its marks are the means around their 10% and 90% points. Its count includes its share of the bonds, so a formally empty shell has one too.", "What a shell has below the lowest energy that is counted, as in the 2s bands of N, O and F, is left out, so its count can be short.", "Energies are from the Fermi level, and states are counted down to −12 eV, or −17 for Sb 5s. A shell may have gaps between its marks, so its centre is a mean and needn't be a level. Weight in a distant band can pull a mark far out, and the centre too.", "Densities of states are of both spins, and are converged to about 5%, except beside narrow peaks and in dips. Those at the Fermi level are averaged over about 0.1 eV, so beside a steep edge they take in its tail.", "The rest of the states lies in shells that aren't named, such as most elements' outer s, or in no orbital, as between the atoms. Most metals' empty p shells aren't projected on, so their neighbours' counts and shares take in part of that weight.", "The empty d shell of Ca is projected on for the shares, and not for the counts.", "The d shell of Ca is wide enough to take in part of the neighbours' states, so its weight at the Fermi level can be too high.", "These states are calculated without spin–orbit coupling, which would split Sb 5p and Se 4p."], "values": {"filled_shells": {"Sb 5s": {"electrons_per_atom": 1.5, "centre_eV": -8.35, "lower_mark_eV": -12.2, "upper_mark_eV": -0.4}, "Sb 5p": {"electrons_per_atom": 1.7, "centre_eV": -5.13, "lower_mark_eV": -5.8, "upper_mark_eV": -3.2}, "O 2p": {"electrons_per_atom": 5.2, "centre_eV": -3.64, "lower_mark_eV": -5.6, "upper_mark_eV": -2.2}, "Se 4p": {"electrons_per_atom": 4.8, "centre_eV": -3.01, "lower_mark_eV": -5.6, "upper_mark_eV": -1.7}}, "states_at_the_fermi_level_per_eV_per_atom": 0.2, "mean_states_per_eV_per_atom_in_ranges_from_the_fermi_level": {"−1.5 to 0 eV": 0.1, "−0.3 to 0 eV": 0.17, "0 to 0.3 eV": 0.25, "0 to 1.5 eV": 0.095}, "shares_at_the_fermi_level_percent": {"Se 4p": 35, "Sb 5s": 27, "O 2p": 20, "Ca 3d": 9, "Sb 5p": 2, "the rest": 7}, "states_at_the_fermi_level_per_eV_per_atom_of_its_element": {"Ca 3d": 0.063, "Sb 5s": 0.38, "Sb 5p": 0.03, "O 2p": 0.14, "Se 4p": 0.24}}, "structure": {"cell": {"a": 12.221, "b": 3.776, "c": 7.177, "beta": 121.93}, "sites": [["Ca", "4i", 0.1959, 0, 0.7611], ["Sb", "2a", 0, 0, 0], ["O", "4i", 0.1908, 0, 0.0796], ["Se", "4i", 0.445, 0, 0.6797]], "relaxed_in": "r²SCAN", "starting_structure": "a calculated one from the Alexandria database"}, "ground_state": {"method": "r²SCAN", "program": "our DFT code", "energy_above_hull_meV_per_atom": 131, "magnetic_order": "none"}, "notes_on_the_results": {"notes": ["Within 1.5 eV of the Fermi level the density of states, per eV and atom and averaged over about 0.1 eV, is highest (0.27) at +0.20 eV. It stays above half of that from −0.72 to +0.58 eV. Within 1.5 eV of the Fermi level it is lowest (0.000) at +1.30 eV."]}, "run_times": {"this_property": ["Our DFT code, r²SCAN single point with density of states, 2 runs (7 atoms, 11×11×11 k-mesh, 20×20×20 k-mesh for the density of states): 78 to 86 s each on 16 vCPUs (AMD EPYC).", "Of these, the runs added for the analysis of the shells (methods run: r²SCAN) used 21 vCPU-minutes.", "Of these, the runs added for the analysis of the Fermi level (methods run: r²SCAN) used 23 vCPU-minutes.", "A calculation may also rest on runs that weren't added for it."]}}